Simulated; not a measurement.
{"material": "amorphous SiO₂/largely crystalline HfO₂ with an oxide layer of 50% Dy and 50% Ra, at 3.6×10¹⁴ cations/cm²", "family": "thinner and thicker dipole layers between amorphous silica and largely crystalline hafnia", "design": {"dopant": "Ra", "codopant": "Dy", "share": 50, "cations": 4}, "added_cations_1e14_per_cm2": {"Dy": 1.81, "Ra": 1.81}, "method": "Learned potentials made this structure. NEP89 quenched the two films, and PET-MAD relaxed them, and then, with every mass set to 25 u, melted the middle of the stack at 5000 K, held it at 3200 K for 4.5 ps, cooled it to 1400 K in 9 ps and then to 100 K, and relaxed it. r²SCAN in our DFT code at 500 eV (PAW, Γ point, dipole correction) then relaxed it for up to 12 steps, towards 0.12 eV/Å. Atoms tagged 0 stayed where the potentials put them, and those tagged 2 moved as one body. The undoped stacks' and crystalline oxides' values were calculated beforehand in our DFT code, with the same PAW files. A threshold shift is the vacuum step of a blank, which is the same stack with a layer of HfO₂, less this stack's. The learned potential is poor for open 4f shells, so it melted Y in place of Dy, and only the DFT relaxation tells the two apart. There Dy is trivalent, with its 4f electrons held in the core, so their levels are left out of the gap. The blank's layer has as many cations as this one. What HSE06 adds to the blank is taken from a blank with eight. No cell was tested for whether bonds still join the silica to the hafnia.", "check_against_measurements": "At this dose the method failed its check. With La, Al and Y, mean shifts from the blank were 0.165 V off, where predicting no shift gives 0.166, though the three came out in the measured order. From the stack with no layer, which wasn't the check's zero, they were 0.05 V off. The measured values were interpolated or scaled from other doses, and the other elements and quantities are unchecked at this one. Measured with Dy alone, in other stacks: about −0.25 V from a 1 nm cap, of which an unknown share reached the interface (Van Elshocht et al., Journal of Vacuum Science and Technology B 27, 209, 2009). No measured shift was compared for Ra.", "limits": "There is no silicon channel, gate metal or fixed charge, and the layer was put at the interface by hand. The potentials have no explicit long-range electrostatics. PET-MAD's energies favour large dipoles more than r²SCAN's do, so it probably exaggerates differences between layers. The slab's free faces can set its gap. The melt's height is fixed by an assumed volume for each oxide, which the added thickness mostly repeats.", "note": "This is one small glass. Its step scatters from glass to glass by 0.6 to 1.2 V, depending on the layer, so only the mean of many is a prediction. A state's shares are as our DFT code divides it among the atoms, and another division would give other shares.", "caution": "Some of these results are doubtful; see the notes after them.", "zero_of_the_shifts": "The blank only adds HfO₂ to HfO₂, which should shift nothing, yet its vacuum step lies 0.21 ± 0.05 V from that of the stack with no layer, for an unknown cause. So the zero of these shifts is unsure by about that much, and those from the blank were mostly more negative than the measured ones.", "threshold_shift_of_all_cells_V": {"mean": -0.518, "standard_error": 0.079, "cells": 128, "mean_from_the_stack_with_no_layer": -0.305}, "r2SCAN": {"vacuum_step_hafnia_less_silica_eV": -0.634, "slab_gap_eV": 3.92, "highest_filled_state_shares": {"O": 0.93, "Si": 0.0, "Hf": 0.06, "Dy": 0.0, "Ra": 0.01}, "lowest_empty_state_shares": {"O": 0.59, "Si": 0.07, "Hf": 0.26, "Dy": 0.04, "Ra": 0.04}, "threshold_shift_V": -1.218, "largest_force_left_eV_per_angstrom": 0.44, "dopants": {"Dy": {"effective_coordination_number": 4.37, "oxygen_bond_angstrom": 2.243, "share_of_its_oxygens_on_Si": 0.78, "share_of_its_oxygens_on_Hf": 0.67}, "Ra": {"effective_coordination_number": 6.02, "oxygen_bond_angstrom": 2.815, "share_of_its_oxygens_on_Si": 0.29, "share_of_its_oxygens_on_Hf": 0.86}}, "Si_O_Si_bridges": 42, "oxygens_on_one_Si": 12, "O_O_bonds": 0}, "structure_from_the_learned_potentials": {"cell_angstrom": [10.5, 10.5, 28.0], "elements": "O O O O Si O Si O O O O O Si O O Si Si Si O Si Si O O O Si O Si O O Si O O O Si O O O O O Si Si O O Si O O O O O Si Si O O O O O O Si Si O Si O O O Si Si O O Si O O Si O O Hf Hf O O O O O O O O O Hf Hf O Hf O Hf Hf Hf Hf O O Hf O Hf O O O O O O O O Hf Hf O Hf Hf Hf O O O Hf O O O O O O Hf O Hf O O O O O O Hf Hf O O O Hf O O O O Hf Hf Dy Dy O O O O Ra Ra O", "tags": "101100001101111010111001000011101101111100010001011101000000111001010010112112121122211212111222212212111212222211222221211211111212212111122212111111111", "positions_angstrom": [[5.629, 5.191, 9.104], [8.443, 6.073, 7.788], [4.688, 6.438, 12.602], [2.494, 1.256, 10.435], [9.724, 2.888, 8.269], [2.887, 0.908, 7.974], [4.263, 3.494, 6.942], [10.034, 6.24, 5.778], [0.977, 9.346, 9.931], [6.011, 8.872, 12.489], [4.219, 4.968, 6.275], [9.448, 6.567, 10.402], [3.502, 1.689, 9.201], [5.483, 4.152, 11.49], [1.239, 5.843, 13.038], [7.697, 0.242, 5.799], [1.498, 4.266, 13.037], [8.454, 5.959, 6.155], [8.814, 1.746, 12.374], [0.786, 9.889, 15.305], [4.154, 5.026, 11.897], [3.634, 6.554, 8.136], [2.22, 6.694, 5.972], [3.128, 3.934, 17.083], [1.938, 1.7, 6.887], [7.77, 4.581, 5.565], [6.352, 8.117, 6.059], [4.83, 7.526, 5.914], [7.856, 4.653, 10.124], [6.194, 1.078, 10.211], [6.58, 2.561, 9.662], [3.028, 2.708, 6.186], [8.91, 8.775, 8.936], [8.934, 5.499, 9.256], [8.655, 2.882, 7.082], [9.55, 2.099, 9.75], [4.997, 7.568, 10.243], [3.101, 4.077, 12.666], [1.324, 3.466, 14.46], [10.034, 2.095, 11.318], [7.491, 9.409, 8.442], [9.236, 10.458, 5.356], [0.541, 7.594, 7.873], [5.66, 7.488, 11.741], [6.641, 9.567, 5.327], [3.904, 3.24, 8.534], [10.012, 4.357, 8.904], [7.074, 6.745, 11.506], [6.643, 8.289, 7.642], [4.43, 6.241, 9.465], [6.351, 4.112, 10.1], [7.038, 10.203, 9.82], [7.672, 0.173, 7.433], [9.654, 6.97, 16.26], [0.144, 10.117, 7.64], [0.609, 8.67, 5.472], [5.844, 3.1, 6.771], [0.024, 8.908, 8.721], [0.727, 7.261, 6.272], [7.322, 1.73, 5.247], [8.619, 7.115, 11.731], [2.179, 9.446, 12.144], [3.434, 5.51, 10.522], [1.306, 0.767, 5.715], [0.179, 10.134, 6.01], [1.636, 10.432, 11.001], [0.671, 2.4, 7.688], [9.108, 6.491, 13.162], [3.73, 6.478, 6.539], [7.495, 7.1, 5.513], [4.782, 0.806, 9.548], [7.357, 3.101, 6.153], [9.031, 3.966, 15.609], [0.079, 9.766, 16.779], [7.444, 7.124, 22.325], [1.791, 4.619, 18.55], [1.893, 8.809, 14.893], [8.592, 1.875, 22.753], [7.428, 2.575, 18.241], [8.918, 3.626, 20.94], [4.891, 1.643, 19.087], [7.788, 6.899, 18.256], [3.341, 5.371, 22.75], [0.944, 3.622, 20.747], [0.905, 8.874, 22.706], [3.83, 0.287, 18.055], [9.289, 2.883, 17.55], [8.593, 8.873, 22.753], [6.803, 0.798, 18.778], [6.192, 3.627, 20.74], [0.671, 10.462, 18.631], [2.222, 2.428, 16.186], [9.81, 6.978, 18.225], [7.444, 3.625, 22.326], [3.347, 8.878, 22.749], [6.151, 8.876, 22.694], [4.783, 8.877, 21.22], [1.078, 0.97, 15.055], [10.035, 8.875, 21.231], [3.346, 1.875, 22.749], [6.731, 5.72, 15.392], [3.663, 3.625, 20.932], [7.511, 0.151, 14.35], [0.708, 3.422, 17.249], [10.201, 8.746, 19.151], [3.668, 7.125, 20.94], [2.406, 9.295, 18.358], [4.783, 1.877, 21.219], [7.447, 0.123, 22.326], [0.902, 1.876, 22.708], [10.035, 1.876, 21.232], [2.197, 3.623, 22.33], [7.672, 10.308, 12.474], [9.058, 1.41, 16.247], [8.916, 7.128, 20.935], [6.146, 5.376, 22.697], [2.197, 7.125, 22.33], [6.194, 7.123, 20.738], [0.946, 7.128, 20.746], [4.702, 7.28, 17.214], [3.666, 0.128, 20.933], [3.655, 5.447, 19.165], [9.952, 9.491, 14.411], [2.201, 0.124, 22.331], [1.584, 6.507, 17.95], [6.459, 8.251, 17.771], [8.926, 8.708, 11.92], [9.977, 1.623, 19.006], [2.053, 1.352, 18.018], [0.899, 5.379, 22.698], [4.825, 8.917, 19.138], [8.589, 5.378, 22.749], [4.78, 5.374, 21.222], [3.324, 7.409, 18.633], [6.151, 1.878, 22.693], [7.089, 8.492, 15.905], [10.14, 5.138, 18.996], [8.546, 5.852, 15.058], [7.988, 9.831, 18.028], [8.919, 0.125, 20.94], [0.945, 0.124, 20.75], [6.194, 0.124, 20.74], [8.5, 9.883, 15.957], [10.031, 5.378, 21.225], [9.832, 2.307, 14.35], [0.781, 7.961, 13.113], [3.705, 1.052, 16.147], [6.261, 1.021, 11.803], [0.36, 3.358, 12.084], [5.72, 10.413, 17.311], [4.576, 9.34, 14.701], [5.639, 4.528, 17.408], [0.375, 0.744, 11.616]]}, "structure_after_r2SCAN": {"cell_angstrom": [10.5, 10.5, 28.0], "elements": "O O O O Si O Si O O O O O Si O O Si Si Si O Si Si O O O Si O Si O O Si O O O Si O O O O O Si Si O O Si O O O O O Si Si O O O O O O Si Si O Si O O O Si Si O O Si O O Si O O Hf Hf O O O O O O O O O Hf Hf O Hf O Hf Hf Hf Hf O O Hf O Hf O O O O O O O O Hf Hf O Hf Hf Hf O O O Hf O O O O O O Hf O Hf O O O O O O Hf Hf O O O Hf O O O O Hf Hf Dy Dy O O O O Ra Ra O", "tags": "101100001101111010111001000011101101111100010001011101000000111001010010112112121122211212111222212212111212222211222221211211111212212111122212111111111", "positions_angstrom": [[5.604, 5.219, 9.143], [8.443, 6.073, 7.788], [4.686, 6.487, 12.542], [2.388, 1.412, 10.373], [9.724, 2.888, 8.269], [2.887, 0.908, 7.974], [4.263, 3.494, 6.942], [10.034, 6.24, 5.778], [0.95, 9.338, 9.961], [6.098, 8.878, 12.449], [4.219, 4.968, 6.275], [9.44, 6.54, 10.364], [3.486, 1.727, 9.194], [5.417, 4.156, 11.513], [1.113, 6.042, 12.643], [7.697, 0.242, 5.799], [1.313, 4.455, 12.825], [8.454, 5.959, 6.155], [8.78, 1.872, 12.336], [0.196, 10.228, 14.944], [4.096, 5.076, 11.912], [3.634, 6.554, 8.136], [2.22, 6.694, 5.972], [2.613, 4.152, 16.843], [1.938, 1.7, 6.887], [7.77, 4.581, 5.565], [6.352, 8.117, 6.059], [4.83, 7.526, 5.914], [7.835, 4.615, 10.113], [6.177, 1.07, 10.23], [6.515, 2.566, 9.669], [3.028, 2.708, 6.186], [8.912, 8.779, 8.926], [8.912, 5.471, 9.25], [8.655, 2.882, 7.082], [9.508, 2.072, 9.704], [4.887, 7.648, 10.223], [2.974, 4.211, 12.703], [0.896, 3.826, 14.279], [10.009, 2.14, 11.278], [7.491, 9.409, 8.442], [9.236, 10.458, 5.356], [0.541, 7.594, 7.873], [5.641, 7.542, 11.684], [6.641, 9.567, 5.327], [3.904, 3.24, 8.534], [10.012, 4.357, 8.904], [7.016, 6.818, 11.247], [6.643, 8.289, 7.642], [4.398, 6.274, 9.486], [6.308, 4.117, 10.131], [6.99, 10.2, 9.778], [7.672, 0.173, 7.433], [9.163, 7.405, 16.105], [0.144, 10.117, 7.64], [0.609, 8.67, 5.472], [5.844, 3.1, 6.771], [0.024, 8.908, 8.721], [0.727, 7.261, 6.272], [7.322, 1.73, 5.247], [8.547, 7.074, 11.65], [2.325, 9.615, 12.022], [3.396, 5.514, 10.51], [1.306, 0.767, 5.715], [0.179, 10.134, 6.01], [1.623, 10.544, 10.926], [0.671, 2.4, 7.688], [8.825, 6.37, 13.087], [3.73, 6.478, 6.539], [7.495, 7.1, 5.513], [4.71, 0.818, 9.654], [7.357, 3.101, 6.153], [8.491, 4.39, 15.662], [-0.432, 10.09, 16.455], [6.866, 7.311, 22.05], [1.301, 4.778, 18.262], [1.302, 9.151, 14.55], [8.014, 2.061, 22.478], [6.88, 2.766, 18.043], [8.34, 3.812, 20.665], [4.311, 1.796, 18.802], [7.215, 7.091, 17.961], [2.763, 5.558, 22.476], [0.366, 3.808, 20.472], [0.327, 9.06, 22.431], [3.297, 0.43, 17.741], [8.763, 3.295, 17.544], [8.015, 9.059, 22.478], [6.225, 1.004, 18.536], [5.614, 3.813, 20.466], [0.143, 10.682, 18.359], [1.735, 2.645, 15.938], [9.246, 7.187, 18.021], [6.866, 3.811, 22.052], [2.769, 9.065, 22.474], [5.573, 9.062, 22.419], [4.205, 9.063, 20.945], [0.524, 1.307, 14.75], [9.457, 9.062, 20.956], [2.768, 2.062, 22.474], [6.203, 5.996, 15.161], [3.085, 3.811, 20.657], [7.012, 0.488, 14.257], [0.203, 3.548, 16.988], [9.639, 8.969, 18.87], [3.09, 7.312, 20.665], [1.845, 9.47, 18.112], [4.205, 2.063, 20.945], [6.869, 0.31, 22.051], [0.324, 2.063, 22.433], [9.457, 2.062, 20.957], [1.619, 3.81, 22.055], [7.73, 10.343, 12.595], [8.547, 1.788, 16.122], [8.338, 7.314, 20.66], [5.568, 5.562, 22.422], [1.619, 7.311, 22.056], [5.616, 7.31, 20.464], [0.368, 7.314, 20.471], [4.142, 7.445, 16.938], [3.088, 0.314, 20.658], [3.122, 5.64, 18.909], [9.311, 9.929, 14.077], [1.623, 0.311, 22.057], [1.012, 6.66, 17.73], [5.883, 8.43, 17.396], [8.986, 8.632, 11.864], [9.465, 1.852, 18.804], [1.553, 1.529, 17.762], [0.321, 5.566, 22.423], [4.277, 9.105, 18.849], [8.011, 5.564, 22.475], [4.202, 5.561, 20.947], [2.78, 7.587, 18.343], [5.573, 2.064, 22.418], [6.659, 8.75, 15.62], [9.476, 5.22, 18.648], [8.025, 6.202, 14.97], [7.433, 10.05, 17.842], [8.341, 0.311, 20.666], [0.367, 0.31, 20.476], [5.616, 0.31, 20.465], [7.986, 10.25, 15.857], [9.453, 5.564, 20.951], [9.323, 2.768, 14.347], [0.697, 8.155, 12.73], [3.175, 1.262, 15.858], [6.287, 1.014, 11.81], [0.36, 3.469, 11.8], [5.201, 10.594, 17.007], [4.303, 10.006, 14.143], [5.15, 4.723, 17.151], [0.306, 0.745, 11.559]]}, "notes_on_the_results": {"known_limit": "Where our DFT code holds a lanthanide's 4f shell in the core, it uses pslibrary's PAW files with an added f projector. That projector was set by agreement with VASP, so a repeat in VASP isn't wholly independent. "}, "run_times": ["melt and quench of 2 cells with the learned potential PET-MAD, 64 runs (153 atoms): 2,595 to 5,361 s each on 4 vCPUs (AMD EPYC, Intel Xeon).", "r²SCAN relaxation in our DFT code, 128 runs (153 atoms): 208 to 2,687 s each on 16 vCPUs (AMD EPYC, Intel Xeon).", "HSE06 single point in our DFT code, 4 runs (153 atoms): 413 to 945 s each on 16 vCPUs (AMD EPYC, Intel Xeon)."]}